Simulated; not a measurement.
{"formula": "C12H8I4N2O2Ru", "space_group": "P-1", "property": "Mössbauer parameters", "of": {"nucleus": "99Ru"}, "method": {"name": "r²SCAN+rVV10", "program": "dft", "known_error": "In our tests its isomer shifts missed 11 measured ones by 0.06 mm/s on average, of a range of 1.9."}, "notes": ["The parameters are for atoms at rest. Velocities are for the γ ray of 89.4 keV. The coupling is eQVzz, for the excited level's tabulated quadrupole moment Q of +231 mb (Stone, IAEA, INDC(NDS)-0833, 2021).", "The isomer shift is against Ru metal, from the density at the nucleus by a straight line that is fitted to the measured shifts of 11 sites. Four of those are complex ions, which we calculated in salts of our own choice. We haven't compared this nucleus's calculated couplings with measured ones.", "Spin–orbit coupling is left out, which can move the gradients at and beside I. In our tests it moved some heavy elements' by next to nothing, and Bi's in Bi₂Se₃ by over half.", "The remaining notes are on the crystal's structure and ground state.", "With spin–orbit coupling a gap in r²SCAN+rVV10 is usually too narrow, so it needn't be nearer the real one than the gap without."], "caution": "The crystal's structure or ground state is in some doubt; see the notes after the results.", "values": {"sites": {"Ru": {"isomer_shift_mm_per_s": -0.19, "quadrupole_coupling_mm_per_s": 1.05, "Vzz_1e21_V_per_m2": 13.6, "asymmetry": 0.03, "Vzz_axis": "at 89° to its shortest bond (to C)"}}}, "structure": {"cell": {"a": 9.256, "b": 10.317, "c": 10.435, "alpha": 112.42, "beta": 93.79, "gamma": 90.33}, "sites": [["N", "2i", 0.1205, 0.3424, 0.1342], ["N", "2i", 0.3156, 0.2198, 0.9574], ["H", "2i", 0.0655, 0.4287, 0.3373], ["H", "2i", 0.0697, 0.2416, 0.7144], ["H", "2i", 0.0954, 0.6974, 0.1522], ["H", "2i", 0.1877, 0.5254, 0.723], ["H", "2i", 0.2697, 0.5921, 0.9742], ["H", "2i", 0.266, 0.1352, 0.5637], ["H", "2i", 0.4796, 0.8596, 0.0757], ["H", "2i", 0.4981, 0.0808, 0.6719], ["Ru", "2i", 0.3312, 0.2808, 0.1767], ["C", "2i", 0.0262, 0.402, 0.2302], ["C", "2i", 0.062, 0.6688, 0.0431], ["C", "2i", 0.0784, 0.3086, -0.002], ["C", "2i", 0.1148, 0.5724, 0.8042], ["C", "2i", 0.1598, 0.6098, 0.9433], ["C", "2i", 0.1705, 0.2187, 0.7589], ["C", "2i", 0.1894, 0.2475, 0.9007], ["C", "2i", 0.281, 0.1587, 0.6742], ["C", "2i", 0.3248, 0.3439, 0.3694], ["C", "2i", 0.4084, 0.1282, 0.733], ["C", "2i", 0.4216, 0.1612, 0.875], ["C", "2i", 0.4824, 0.7825, 0.8084], ["O", "2i", 0.3177, 0.3836, 0.4872], ["O", "2i", 0.3675, 0.8218, 0.8035], ["I", "2i", 0.0227, 0.8623, 0.6294], ["I", "2i", 0.2126, 0.0253, 0.1387], ["I", "2i", 0.233, 0.7396, 0.4397], ["I", "2i", 0.447, 0.5307, 0.1982]], "relaxed_in": "r²SCAN+rVV10", "starting_structure": "a measured one from the Crystallography Open Database"}, "ground_state": {"method": "r²SCAN+rVV10", "program": "dft", "energy_above_hull_meV_per_atom": 183, "magnetic_order": "none"}, "notes_on_the_results": {"notes": ["By Löwdin's projections, Ru's d orbitals hold 7.01 electrons, and dxy + dx²−y² − (dxz + dyz)/2 − dz² is −0.24, with z along the axis of Vzz. These counts move charge from anions to cations, so they compare only between sites with like neighbours, and to about 0.03 electron. A positive imbalance makes Vzz more positive, but uneven p orbitals, which aren't counted, often outweigh it.", "The remaining notes are on the crystal's structure and ground state.", "The ground state's band edges weren't searched for again with spin–orbit coupling, so its gap with that may be too wide.", "In our tests on crystals of molecules, so narrow a gap in r²SCAN+rVV10 was typically 25 to 40% narrower than HSE06's."]}, "run_times": {"this_property": ["r²SCAN+rVV10 single point with electric field gradients (58 atoms, 48 k-points): 57 s on 16 vCPUs (Intel Xeon).", "r²SCAN+rVV10 single point (58 atoms, 48 k-points): 2.1 min on 16 vCPUs (Intel Xeon).", "Together these used 48 vCPU-minutes."]}}